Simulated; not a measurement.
{"formula": "Cu6Fe2SnS8", "space_group": "P-4m2", "property": "magnetic ordering temperature, exchange couplings and magnons", "method": {"name": "r²SCAN linear response, with a classical Monte Carlo", "program": "The DFT code and UppASD 6.0.2", "known_error": "On insulators it came within a fifth of the measured ordering temperature for 10 of 16 in our first test, but within a quarter for only 3 of 11 in a second, where it gave 0.5 to 5 times the measured one."}, "notes": ["The spins are turned slightly, with all the electrons free to relax, and the energy is mapped on E = −Σ J e·e over pairs of unit vectors, so a positive J favours parallel spins.", "The response is on a k-mesh of 108 points, with 182 empty bands and a smearing of 0.05 eV.", "The Curie–Weiss temperature is much rougher than an ordering temperature, and can have the wrong sign where couplings compete.", "A coupling's neighbours are the number of such pairs that an atom of its first site has, on average.", "With the same couplings, quantum spins S would have mean-field and Curie–Weiss temperatures (S + 1)/S times as large as these classical ones.", "For Cr, Mn, Fe and Ni, r²SCAN's couplings are about 1.1 to 1.7 times too strong (judging by Alaei et al., arXiv:2504.15764). Classical spins order too low, which partly hides that in the temperature.", "An element's sites are numbered as they come in the structure.", "The values leave out spin–orbit coupling.", "The remaining notes are on the crystal's structure and ground state.", "r²SCAN can choose the wrong magnetic order, or give one to a crystal that really has none."], "caution": "Some of these results are doubtful; see the notes after them.", "structure": {"cell": {"a": 7.556, "c": 5.341}, "sites": [["Cu", "2g", 0, 0.5, 0.5033], ["Cu", "4h", 0.2515, 0.2515, 0], ["Fe", "1a", 0, 0, 0], ["Fe", "1d", 0, 0, 0.5], ["Sn", "1c", 0.5, 0.5, 0.5], ["S", "4j", 0.2427, 0, 0.251], ["S", "4k", 0.2359, 0.5, 0.2419]], "relaxed_in": "r²SCAN", "starting_structure": "a measured one from the Crystallography Open Database"}, "values": {"curie_temperature_K": null, "mean_field_temperature_K": 1470, "curie_weiss_temperature_K": -1810, "model_keeps_the_order": true, "magnon_bandwidth_meV": 179, "mean_spins_with_what_they_induce_μB": {"Fe1": 3.89, "Fe2": 3.9}, "chief_couplings": [{"pair": "Fe1–Fe2", "distance_Å": 2.67, "neighbours": 2, "spins": "opposed", "J_meV": -207.3}, {"pair": "Fe1–Fe2", "distance_Å": 8.01, "neighbours": 2, "spins": "opposed", "J_meV": -2.5}, {"pair": "Fe1–Fe2", "distance_Å": 8.01, "neighbours": 8, "spins": "opposed", "J_meV": -0.6}, {"pair": "Fe1–Fe1", "distance_Å": 5.34, "neighbours": 2, "spins": "parallel", "J_meV": -25.3}, {"pair": "Fe2–Fe2", "distance_Å": 5.34, "neighbours": 2, "spins": "parallel", "J_meV": -20.5}]}, "ground_state": {"method": "r²SCAN", "program": "dft", "energy_above_hull_meV_per_atom": 9, "magnetic_order": "ferrimagnetic"}, "notes_on_the_results": {"notes": ["In this calculation it is an insulator. That is judged on a k-mesh, between whose points so narrow a gap may close.", "All of one atom's couplings add up to: Fe1 +373, Fe2 +387 meV. In such a sum each counts as positive where it favours this order. The model fades them out between 7 and 14 Å, and each sum is of the faded ones, though the chief couplings are given whole. In the model, parallel spins lie 424 meV per spin above this order, with the structure held.", "In the model this order is stable against every small turn, so no spiral, canting or other order lies lower.", "In a classical Monte Carlo (UppASD) it orders at 236 K, against 1470 K in mean field. Its couplings of over a twentieth of the strongest join the spins only into chains. The Monte Carlo's figure then rests on what little holds the order together, and on the shape of the sample that was simulated, so it isn't given as a value. Whether and where the real crystal orders would also depend on quantum fluctuations and on the anisotropy, which is left out.", "The magnons are from linear spin-wave theory without anisotropy, and long waves travel at 71 km/s in the fastest direction and 22 in the slowest.", "The remaining notes are on the crystal's structure and ground state.", "Calculated moments can open a gap as narrow as this crystal's in one that is really a metal, as r²SCAN's do in TaSe₂, though a real gap may also be wider."]}, "run_times": {"this_property": ["r²SCAN single point (17 atoms, 48 k-points, spin-polarised, light settings): 55 s on 4 vCPUs (AMD EPYC).", "r²SCAN single point with exchange couplings (17 atoms, 108 k-points, spin-polarised): 4.2 min on 16 vCPUs (AMD EPYC).", "UppASD, classical Heisenberg Monte Carlo temperature scan with the model's ground state and spin waves (2 spins and 74 couplings per cell, supercells of some thousands of spins): 46 s on 16 vCPUs (AMD EPYC).", "Together these used 83 vCPU-minutes."]}}